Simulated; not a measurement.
{"formula": "KNa2P3O9", "space_group": "P-1", "property": "point defect", "of": {"defect": "O vacancy", "site": ["O", "2i", 0.2583, 0.5785, 0.8697]}, "method": {"name": "r²SCAN supercell at one k-point, searched from several starting structures in PBEsol, corrected for its size, and set against HSE06's band edges", "program": "VASP 6.6.1, with our DFT code for the band edges and the permittivity, and pydefect 0.10.1 for the correction", "known_error": "Seven anion vacancies' levels were 0.6 eV from measured ones on average; formation energies were 0.5 eV off for Schottky and Frenkel pairs, nearly all in halides, and a like calculation of neutral oxygen vacancies was 0.8 eV off."}, "notes": ["The remaining notes are on the crystal's structure and ground state.", "The gap in r²SCAN is typically 20 to 30% too narrow, by our tests."], "caution": "Some of these results are doubtful; see the notes after them.", "structure": {"cell": {"a": 6.728, "b": 6.878, "c": 9.449, "alpha": 86.91, "beta": 70.04, "gamma": 75.55}, "sites": [["K", "2i", 0.1588, 0.4648, 0.1628], ["Na", "2i", 0.2274, 0.9273, 0.8294], ["Na", "2i", 0.2851, 0.2166, 0.4869], ["P", "2i", 0.237, 0.7448, 0.4763], ["P", "2i", 0.2931, 0.9547, 0.1942], ["P", "2i", 0.3746, 0.3877, 0.7811], ["O", "2i", 0.0623, 0.6496, 0.5671], ["O", "2i", 0.1492, 0.8723, 0.3503], ["O", "2i", 0.1576, 0.0042, 0.0963], ["O", "2i", 0.248, 0.2659, 0.7386], ["O", "2i", 0.2583, 0.5785, 0.8697], ["O", "2i", 0.3326, 0.867, 0.548], ["O", "2i", 0.3943, 0.1067, 0.2294], ["O", "2i", 0.4317, 0.5682, 0.3662], ["O", "2i", 0.479, 0.7483, 0.1264]], "relaxed_in": "r²SCAN", "starting_structure": "a measured one from the Crystallography Open Database"}, "values": {"host_band_gap_eV": 7.16, "stable_charges": [2, 1, 0], "further_charges_may_be_stable": true, "transition_levels": [{"charges": "+2/+1", "above_valence_band_eV": 1.63, "below_conduction_band_eV": 5.52}, {"charges": "+1/0", "above_valence_band_eV": 1.98, "below_conduction_band_eV": 5.18}], "formation_energy_with_fermi_level_at_valence_band_top_eV": {"+2": -2.67, "+1": -1.04, "0": 0.93}, "formation_energy_with_fermi_level_in_mid_gap_eV": 0.93, "growth_for_these_energies": {"favours_the_defect": "most", "chemical_potentials_from_elements_at_0_K_eV": {"O": -3.31}, "in_equilibrium_with": ["elemental P", "solid NaPO₃ from the Materials Project", "solid KNaP₂O₆ (structure by analogy)", "solid K₂Na₃P₃O₁₀ from the Materials Project"]}, "opposite_growth": {"chemical_potentials_from_elements_at_0_K_eV": {"O": -1.1}, "in_equilibrium_with": ["O₂ gas at 1000 K and 1 bar"], "adds_to_formation_energy_eV": 2.21}, "unpaired_electrons": {"+2": 0, "+1": 1, "0": 0}, "capture_of_a_carrier": {"charge_before": 1, "captures": "electron", "zero_phonon_line_eV": 5.18, "relaxation_energy_eV": 2.01, "mean_phonon_energy_meV": null, "huang_rhys_factor": null, "classical_barrier_to_nonradiative_capture_eV": null, "emission_peak_if_radiative_eV": 3.18, "emission_width_at_300_K_eV": 0.98}}, "ground_state": {"method": "r²SCAN", "program": "our DFT code", "energy_above_hull_meV_per_atom": 1, "magnetic_order": "none"}, "notes_on_the_results": {"notes": ["From another starting structure this defect rearranged the whole cell, so a lower form exists, its energies are upper limits, and its levels may be wrong.", "Charges from +2 to 0 were calculated, in a supercell of 90 atoms whose images lie 10.8 Å apart. There, at one mean-value k-point, away from Γ, VASP relaxed eight defect structures with PBEsol, and then, with r²SCAN, the best at each charge that the defect held. A relaxation stops, often at its first step in the second functional, once it is predicted to gain under 4 meV more in the first or 8 meV in the second, and that gain is counted. One that runs out of steps may have up to 50 meV left. The size correction (after Kumagai and Oba) uses a static permittivity of 5.4 to 6.7 by axis. Of two sites it is on the one that is lowest at a charge of +2, by 1.10 eV in PBEsol. Its other charges were started only there, and on another site its levels may differ. Of the nine sites that O has, only three were calculated.", "Aligned by the mean electrostatic potential, HSE06's valence-band top lies 0.84 eV below r²SCAN's, and its conduction-band bottom 0.29 eV above r²SCAN's, whose gap is 6.02 eV with the supercell's settings. Unless it is said below, a deep level stays put while those edges move, so its depth changes by that edge's shift.", "At a charge of +2, one O atom nearby moves 1.3 Å, to lie between two empty sites, and then has 1 P at 1.44 Å, while 3 other O atoms move 0.7 to 0.9 Å. At a charge of +1, with one unpaired electron and 66% of the atoms' spin on one P and one O, one O atom nearby moves 3.0 Å, to lie between two empty sites, and then has 1 P at 1.48 Å, while one other O atom moves 2.5 Å towards the site. At a charge of 0, its nearest P (at first 1.48 Å away) moves about 0.2 Å inwards.", "These energies put the crystal 1 meV per atom above its competing phases of other formulas, which is within the functional's error, so it is taken as level with them, which narrows the chemical potentials' range or fixes them.", "At a charge of +1 the defect can capture an electron from the conduction-band bottom, which frees 5.18 eV. The atoms then rearrange, by 15.8 amu^½ Å in mass-weighted distance, and give 2.01 eV to phonons, so the emission peaks at 3.18 eV. Of that relaxation, 0.45 eV is the correction for the cell's size, mostly for the ions' polarisation beyond it. The motion and its forces are only those within the cell. An atom moves by 1.5 Å or more, so that distance is too long if a like site lies nearer. By the forces that set off that motion, the phonons' mean energy is 79 meV, and so the Huang–Rhys factor is 25. That makes the band 0.94 eV wide at half its height in the cold, and 0.98 eV at 300 K. The two states' parabolas cross 1.3 eV up, which is the classical barrier to capture without light. Any error in HSE06's gap passes into these energies. One pair of parabolas doesn't describe so long a move, so the phonons' energy, the Huang–Rhys factor and the barrier can't be trusted. The electron is taken from its band's edge, though by this method it first traps itself in this crystal, by 1.74 eV, which would lower the zero-phonon line by as much. In our tests in GaN, this method's emission peaks were 0.15 to 0.9 eV too low.", "It didn't settle on every site, so a lower one may have been missed. No run was made at a negative charge, since the search stops where PBEsol shows no level of the defect's own for more electrons, so such a state isn't ruled out.", "O₂ is taken as no richer than at 1000 K and 1 bar, and all else is at 0 K. With the Fermi level less than 1.34 eV above the valence-band top its energy is below zero, so it would form until it had pushed the Fermi level back.", "Only the nearest neighbours are listed, so longer bonds may be left out. HSE06 often makes so wide a gap too narrow, by a few tenths of an eV or, in the widest, by over 2 eV, so levels may lie further from one edge or both than is given, and one just inside the true gap may be missed. The edges' error also passes into the formation energies of charged states, and of those with a shallow or localised carrier."]}, "run_times": {"this_property": ["Our DFT code, r²SCAN single point (30 atoms, 24 k-points): 23 s on 4 vCPUs (AMD EPYC).", "Our DFT code, HSE06 single point with band energies (30 atoms, 18 k-points, bands at 3 k-points): 2.1 min on 16 vCPUs (AMD EPYC).", "Our DFT code, r²SCAN single point with band energies (30 atoms, 60 k-points, bands at 4 k-points): 13 s on 16 vCPUs (AMD EPYC).", "Our DFT code, r²SCAN DFPT Γ-point phonons, permittivity and Born charges with their ground state (30 atoms, 24 k-points, further k-points of its own for the field's response): 87 s on 16 vCPUs (AMD EPYC).", "pydefect, finite-size charge corrections, 9 runs: 2 to 3 s each on 4 vCPUs (AMD EPYC), summing to 21 s.", "Its runs, timed or not, include those on the perfect crystal, and any on an element, but not those behind its hull of competing phases."]}}